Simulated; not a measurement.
{"formula": "Y8P3NSe4", "space_group": "R-3m", "property": "optical response and colour of a metal", "method": {"name": "r²SCAN", "program": "dft", "known_error": "In our tests on 21 metals, its reflectance near 633 nm missed the measured one by 4 percentage points in the median, but by 19 to 28 in copper, TiN and AuAl₂, and in an earlier test by 38 in VN."}, "notes": ["The spectrum is that of independent particles, without local fields or spin–orbit coupling. The free electrons' damping isn't calculated, but taken as 0.1 eV. The transitions between bands are smeared by 0.1 eV, and their lifetimes, which would smooth peaks and dips, are left out.", "A reflectance is a flat surface's at normal incidence, and the colour is that of its mirror reflection in daylight. They and ε are means over polarisations. The film is free-standing and has that mean ε, and the sunlight is AM1.5G. The sphere is far smaller than the wavelength, and a value for a range is a mean over photon energy. The dip is the lowest clear local minimum from 390 to 750 nm, and its place is only rough.", "The lowest plasmon is taken as the first energy at which ε₁ rises through zero with an ε₂ under 2, or under 5 if that zero is sharp. The strongest peak of energy loss can lie far higher. Over 8 eV ε₁ often grazes zero, so the plasmon can be many eV wide, and another zero could have counted. Its energy hasn't been tested against measurement."], "values": {"unscreened_plasma_energy_of_free_electrons_eV": 3.47, "least_unscreened_plasma_energy_over_polarisations_eV": 2.72, "polarisation_of_plasmon_and_onset": "across c", "lowest_plasmon_eV": 16.59, "interband_onset_eV": null, "reflectance_percent": {"450 nm": 25, "550 nm": 15, "633 nm": 16, "650 nm": 19}, "permittivity_at_633_nm": {"ε1": 1.7, "ε2": 3.1}, "dip_in_reflectance": {"wavelength_nm": 590, "reflectance_percent": 13}, "interband_ε2": {"0.5 eV": 30, "0.75 eV": 11, "1 eV": 7.2, "1.25 eV": 5.5, "1.5 eV": 3.3, "2 eV": 2.8, "3 eV": 4.9, "5 eV": 7.9}, "colour_CIELAB": {"L*": 47, "a*": 3, "b*": -16, "C*": 16}, "sunlight_absorbed_by_an_opaque_piece_percent": 59, "daylight_through_a_10_nm_film_percent": 75, "width_of_hyperbolic_range_eV": 0.05, "absorption_of_a_small_sphere_in_water_um2_per_um3": {"400 to 700 nm": 12, "700 to 1350 nm": 21}, "mean_interband_ε2_from_800_to_2500_nm": 9.3}, "structure": {"cell": {"a": 7.895, "c": 19.884}, "sites": [["Y", "6c", 0, 0, 0.243], ["Y", "18h", 0.157, 0.843, 0.5721], ["P", "9d", 0.5, 0, 0.5], ["N", "3b", 0, 0, 0.5], ["Se", "3a", 0, 0, 0], ["Se", "9e", 0.5, 0, 0]], "relaxed_in": "r²SCAN", "starting_structure": "a calculated one from the Alexandria database"}, "ground_state": {"method": "r²SCAN", "program": "dft", "energy_above_hull_meV_per_atom": 58, "magnetic_order": "none"}, "notes_on_the_results": {"notes": ["The free electrons' plasma energy is 3.47 eV (3.8 across c and 2.7 along c). The plasmon is given for light polarised across c, where the crystal conducts best. That polarisation's ε₁ first rises through zero at 1.85 eV, but with an ε₂ of 2.1 that is too damped to count as a plasmon. With such a loss a zero counts only if its width is under a fifth of its energy, and this one's width is 0.46 eV. The lowest zero that is sharp, or has little loss, is the plasmon at 16.59 eV.", "Up to 8 eV, the mean ε₂ of the transitions between bands has a local peak of 8.9 at 5.4 eV. For light polarised across c, the ε₂ of the transitions between bands is already over 1 at 0.3 eV, the lowest energy that is looked at, so no onset is given. A clear window, in which it stays under 1 just above the plasmon, is looked for only where the plasmon lies under 5 eV.", "At 633 nm, by axis, ε is 1.0 + 1.8i across c and 3.0 + 5.7i along c. Depending on the polarisation, it reflects 11% across c and 26% along c, a contrast of 16 points by the unrounded values.", "Between 0.5 and 5 eV, a small sphere of it in water absorbs with its most prominent peak at 1.59 eV, where its cross-section for each volume is 39 μm² per μm³ and ε is −2.8 + 2.9i for the polarisation that absorbs most. The sphere's plasmon needs ε₁ near −3.5 and a small ε₂.", "From 1.52 eV to 1.57 eV the crystal is hyperbolic: ε₁ is negative for one polarisation and positive for another, and in both larger in size than ε₂. The loss matters least at 1.54 eV, where ε is −3.5 + 3.1i across c and 4.9 + 4.5i along c. Its lower end is set by the positive ε₁, and just beyond it ε is 4.3 + 4.4i along c. Its upper end is set by the negative ε₁, and just beyond it ε is −2.9 + 3.0i across c."]}, "run_times": {"this_property": ["r²SCAN single point with independent-particle optics (16 atoms, 6×6×6 k-mesh, 228 bands, k·p interpolation between the k-points): 2.6 min on 4 vCPUs (AMD EPYC)."]}}